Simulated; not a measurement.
{"formula": "Lu6Ge4O17", "space_group": "P2/c", "property": "point defect", "of": {"defect": "Lu vacancy", "site": ["Lu", "4g", 0.4515, 0.2533, 0.0256]}, "method": {"name": "r²SCAN supercell at one k-point, searched from several starting structures in PBEsol, corrected for its size, and set against HSE06's band edges", "program": "VASP 6.6.1, with our DFT code for the band edges and the permittivity, and pydefect 0.10.1 for the correction", "known_error": "This sort of defect wasn't checked systematically, but donors' levels deeper than 0.1 eV were 0.4 eV from measured ones on average, and anion vacancies' 0.6 eV; formation energies were 0.5 eV off for Schottky and Frenkel pairs, nearly all in halides, and a like calculation of neutral oxygen vacancies was 0.8 eV off."}, "notes": ["Only the nearest neighbours are listed, so longer bonds may be left out.", "The remaining notes are on the crystal's structure and ground state.", "The gap in r²SCAN is typically 20 to 30% too narrow, by our tests."], "caution": "Some of these results are doubtful; see the notes after them.", "structure": {"cell": {"a": 10.89, "b": 6.868, "c": 10.528, "beta": 111.58}, "sites": [["Lu", "4g", 0.073, 0.1617, 0.4266], ["Lu", "4g", 0.3304, 0.4053, 0.6946], ["Lu", "4g", 0.4515, 0.2533, 0.0256], ["Ge", "4g", 0.117, 0.3613, 0.8967], ["Ge", "4g", 0.2764, 0.0761, 0.229], ["O", "2e", 0, 0.5296, 0.25], ["O", "4g", 0.0549, 0.1558, 0.9488], ["O", "4g", 0.1286, 0.1426, 0.2482], ["O", "4g", 0.1461, 0.4477, 0.5128], ["O", "4g", 0.2573, 0.1122, 0.6119], ["O", "4g", 0.2597, 0.3239, 0.8623], ["O", "4g", 0.344, 0.2764, 0.1722], ["O", "4g", 0.4005, 0.0222, 0.3872], ["O", "4g", 0.4855, 0.4229, 0.6126]], "relaxed_in": "r²SCAN", "starting_structure": "a measured one from the Crystallography Open Database"}, "values": {"stable_charges": null, "transition_levels": null, "formation_energy_with_fermi_level_at_valence_band_top_eV": null, "formation_energy_with_fermi_level_in_mid_gap_eV": null}, "ground_state": {"method": "r²SCAN", "program": "our DFT code", "energy_above_hull_meV_per_atom": 14, "magnetic_order": "none"}, "notes_on_the_results": {"notes": ["Charges from +3 to −3 were calculated, in a supercell of 108 atoms whose images lie 12.0 Å apart. There, at one mean-value k-point, away from Γ, VASP relaxed 52 defect structures with PBEsol, and then, with r²SCAN, the best at each charge that the defect held. A relaxation stops, often at its first step in the second functional, once it is predicted to gain under 4 meV more in the first or 8 meV in the second, and that gain is counted. One that runs out of steps may have up to 50 meV left. The size correction (after Kumagai and Oba) uses a static permittivity of 9.1 to 12.0 by axis. Of three sites it is on the one that is lowest at a charge of −3, by 0.43 and 0.60 eV in PBEsol. Its other charges were started only there, and on another site its levels may differ.", "The band edges are HSE06's, by our DFT code, 5.4 eV apart. Aligned by the mean electrostatic potential, HSE06's valence-band top lies 0.88 eV below r²SCAN's, and its conduction-band bottom 0.36 eV above r²SCAN's, whose gap is 4.14 eV with the supercell's settings. Unless it is said below, a deep level stays put while those edges move, so its depth changes by that edge's shift.", "The defect's levels aren't settled, since r²SCAN puts Lu's 4f levels so high that they make much of the valence-band top, and would take a hole that belongs elsewhere.", "What follows is what came out all the same, and none of it is settled. As the Fermi level rises through the gap, the defect's charge goes from +2 to +1, then −1, then −2, then −3. (+2/+1) lies 0.89 eV above the valence-band top and 4.49 eV below the conduction-band bottom. (+1/−1) lies 1.80 eV above the valence-band top and 3.58 eV below the conduction-band bottom. It takes more than one electron at once (negative U), and there the charge 0 lies 0.30 eV higher. (−1/−2) lies 1.84 eV above the valence-band top and 3.53 eV below the conduction-band bottom. (−2/−3) lies 2.29 eV above the valence-band top and 3.08 eV below the conduction-band bottom.", "At a charge of −3, its 6 nearest O (at first 2.16 to 2.38 Å away) move by 0.2 to 0.6 Å outwards. At a charge of −2, with one unpaired electron and 67% of the atoms' spin on one O, its 6 nearest O (at first 2.16 to 2.38 Å away) move by 0.2 to 0.5 Å outwards. At a charge of −1, its 6 nearest O (at first 2.16 to 2.38 Å away) move by up to 0.6 Å outwards, and two O have formed a bond of 1.53 Å. At a charge of +1, one O atom nearby moves 3.0 Å, into the empty site, and then has 2 O at 1.44 to 1.50 Å. At a charge of +2, with one unpaired electron and 83% of the atoms' spin on three O, one O atom nearby moves 3.1 Å, into the empty site, and then has 2 O at 1.37 Å.", "Formation energy, not settled: 3.62 eV with the Fermi level in mid-gap (3.07 eV at the valence-band top and −4.44 eV at the conduction-band bottom), under the conditions of growth that favour the defect most, with a chemical potential, counted from the element at 0 K, of −8.00 eV for Lu, in equilibrium with O₂ gas at 1000 K and 1 bar and solid Lu₂O₃ from the Materials Project. Under the conditions that favour it least, it costs 2.81 eV more. Where the energy is below zero, the defect would form until it had moved the Fermi level. These energies put the crystal 14 meV per atom above its competing phases of other formulas, which is within the functional's error, so it is taken as level with them, which narrows the chemical potentials' range or fixes them.", "At a charge of −2 the defect can capture an electron from the conduction-band bottom, which frees 3.08 eV. Its luminescence isn't settled, since its levels aren't, so these numbers are only for information. The atoms then move, by 3.9 amu^½ Å in mass-weighted distance, and give 1.19 eV to phonons, so the emission peaks at 1.89 eV. Of that relaxation, 0.32 eV is the correction for the cell's size, mostly for the ions' polarisation beyond it. The motion and its forces are only those within the cell. By the forces that set off that motion, the phonons' mean energy is 49 meV, and so the Huang–Rhys factor is 24. That makes the band 0.57 eV wide at half its height in the cold, and 0.66 eV at 300 K. The two states' parabolas cross 0.75 eV up, which is the classical barrier to capture without light. Any error in HSE06's gap passes into these energies.", "At a charge of +1 and 0 at least one starting structure didn't settle, or rearranged the whole cell, and is left out. At a charge of −1 or above, the vacancy's holes can bond the anions around it in many ways. So further starting structures brought those anions together, or moved one towards the empty site. The most promising new structures, if any, were also relaxed in r²SCAN, and count where it finds them clearly lower. A still lower one isn't ruled out."]}, "run_times": {"this_property": ["Our DFT code, r²SCAN single point (54 atoms, 18 k-points): 12 s on 16 vCPUs (AMD EPYC).", "Our DFT code, HSE06 single point with band energies (54 atoms, 12 k-points, bands at 2 k-points): 5.2 min on 32 vCPUs (AMD EPYC).", "Our DFT code, r²SCAN single point with band energies (54 atoms, 45 k-points, bands at 4 k-points): 24 s on 16 vCPUs (AMD EPYC).", "Our DFT code, r²SCAN DFPT Γ-point phonons, permittivity and Born charges with their ground state (54 atoms, 18 k-points, further k-points of its own for the field's response): 8.8 min on 16 vCPUs (AMD EPYC).", "pydefect, finite-size charge corrections, 59 runs: 2 to 4 s each on 4 vCPUs, summing to 2.4 min.", "Its runs, timed or not, include those on the perfect crystal, and any on an element, but not those behind its hull of competing phases."]}}